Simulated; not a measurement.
{"material": "amorphous SiO₂/largely crystalline HfO₂ with an oxide layer of 75% Zr and 25% Ga", "family": "dipole layers between amorphous silica and largely crystalline hafnia", "design": {"dopant": "Ga", "codopant": "Zr", "share": 75}, "added_cations_1e14_per_cm2": {"Ga": 1.81, "Zr": 5.44}, "method": "Learned potentials made this structure. NEP89 quenched the two films, and PET-MAD relaxed them, and then, with every mass set to 25 u, melted the middle of the stack at 5000 K, held it at 3200 K for 4.5 ps, cooled it to 1400 K in 9 ps and then to 100 K, and relaxed it. r²SCAN at 500 eV (PAW, Γ point, dipole correction) then relaxed it for up to 12 steps, towards 0.12 eV/Å. Atoms tagged 0 stayed where the potentials put them, and those tagged 2 moved as one body. The undoped stacks' and crystalline oxides' values were calculated beforehand in the DFT code, with the same PAW files. A threshold shift is the vacuum step of a blank, which is the same stack with a layer of HfO₂, less this stack's.", "check_against_measurements": "This method missed its check: for six elements, differences between mean shifts were 0.32 V off, where 0.25 was allowed and predicting no change gives 0.44. That supports a large change's direction, and not its size. The other quantities are unchecked. No measured shift was compared for Ga. No measured shift was compared for Zr.", "limits": "There is no silicon channel, gate metal or fixed charge, and the layer was put at the interface by hand. The potentials have no explicit long-range electrostatics. PET-MAD's energies favour large dipoles more than r²SCAN's do, so it probably exaggerates differences between layers. The slab's free faces can set its gap. The melt's height is fixed by an assumed volume for each oxide, which the added thickness mostly repeats.", "note": "This is one small glass. Its step scatters from glass to glass by 0.6 to 1.2 V, depending on the layer, so only the mean of many is a prediction. A state's shares are as the DFT code divides it among the atoms, and another division would give other shares.", "zero_of_the_shifts": "The blank only adds HfO₂ to HfO₂, which should shift nothing, yet its vacuum step lies 0.26 ± 0.05 V from that of the stack with no layer, for an unknown cause. So the zero of these shifts is unsure by about that much, and those from the blank were mostly more negative than the measured ones. This layer's mean shift is negative from the blank and positive from the stack with no layer, so the calculation doesn't show which way it moves a threshold.", "threshold_shift_of_all_cells_V": {"mean": -0.152, "standard_error": 0.068, "cells": 128, "mean_from_the_stack_with_no_layer": 0.113}, "r2SCAN": {"vacuum_step_hafnia_less_silica_eV": -0.673, "slab_gap_eV": 4.092, "highest_filled_state_shares": {"O": 0.95, "Si": 0.0, "Hf": 0.04, "Zr": 0.01, "Ga": 0.0}, "lowest_empty_state_shares": {"O": 0.34, "Si": 0.01, "Hf": 0.09, "Zr": 0.54, "Ga": 0.02}, "threshold_shift_V": -1.168, "largest_force_left_eV_per_angstrom": 0.064, "dopants": {"Ga": {"effective_coordination_number": 3.92, "oxygen_bond_angstrom": 1.846, "share_of_its_oxygens_on_Si": 0.12, "share_of_its_oxygens_on_Hf": 0.75}, "Zr": {"effective_coordination_number": 5.23, "oxygen_bond_angstrom": 2.088, "share_of_its_oxygens_on_Si": 0.52, "share_of_its_oxygens_on_Hf": 0.44}}, "Si_O_Si_bridges": 41, "oxygens_on_one_Si": 14, "O_O_bonds": 0}, "structure_from_the_learned_potentials": {"cell_angstrom": [10.5, 10.5, 29.0], "elements": "O Si O Si O O Si Si O Si O Si O O O O Si O O O O Si Si O O O Si O O O O O Si O O O O Si O O O O Si O O Si Si Si O O O Si O O Si O O O O O O Si Si O O O O O Si Si Si Si O Hf O O Hf O O O Hf Hf O O O Hf O Hf O Hf O O Hf O O O O Hf O O O O O Hf Hf O O Hf Hf O O Hf Hf O Hf O O Hf O O O O O O O O Hf O Hf O Hf O O O O O O Hf O O O Hf Hf Hf O O O O O Zr O Zr Ga Ga Zr Zr O O Zr O O O O O Zr O O", "tags": "00111000011111000101011110011001010101110110101111110011011000000000001111222222211212111121222212111111212122222222212111122221112212121111211111111111111111111111111", "positions_angstrom": [[10.264, 2.8, 5.536], [2.263, 7.018, 7.081], [6.87, 6.372, 12.332], [4.956, 9.531, 13.993], [6.645, 3.668, 11.842], [3.798, 2.827, 8.326], [10.419, 5.594, 7.576], [8.931, 3.667, 6.045], [3.517, 6.931, 6.078], [8.418, 3.472, 15.064], [5.276, 1.808, 10.094], [3.692, 2.049, 9.825], [2.472, 5.01, 18.09], [3.142, 0.526, 10.343], [2.628, 7.058, 8.661], [5.298, 7.05, 7.902], [6.586, 6.3, 8.494], [5.258, 7.944, 13.726], [7.691, 7.498, 8.559], [9.024, 7.136, 10.759], [1.378, 5.684, 6.898], [10.447, 0.954, 12.562], [3.842, 9.811, 11.249], [9.197, 2.562, 10.045], [0.129, 0.31, 11.078], [4.754, 1.205, 6.384], [3.985, 2.627, 6.721], [7.344, 0.783, 10.833], [1.334, 1.798, 12.747], [5.816, 10.239, 8.355], [1.142, 0.468, 6.166], [5.397, 9.76, 10.855], [9.658, 3.0, 8.606], [3.796, 9.945, 12.886], [2.437, 2.69, 6.173], [0.852, 8.322, 10.515], [10.167, 6.987, 8.353], [7.104, 5.114, 11.364], [1.833, 6.141, 11.061], [6.232, 0.047, 13.808], [7.506, 3.908, 5.259], [3.349, 8.349, 10.833], [6.1, 0.366, 9.9], [3.308, 9.922, 7.476], [0.478, 3.951, 11.652], [5.055, 7.336, 6.314], [0.212, 9.714, 9.92], [9.06, 7.738, 9.289], [6.512, 5.574, 9.941], [9.229, 2.139, 12.496], [9.237, 9.338, 9.382], [6.231, 6.646, 13.766], [1.452, 8.335, 6.573], [1.031, 9.946, 8.573], [2.22, 7.422, 10.194], [2.817, 3.024, 10.772], [5.306, 8.948, 6.091], [8.786, 7.118, 17.331], [8.76, 4.787, 11.4], [5.923, 6.235, 5.449], [10.247, 4.506, 8.758], [1.723, 9.815, 7.151], [6.281, 4.722, 6.02], [6.855, 5.044, 7.509], [4.933, 3.802, 6.092], [8.547, 2.899, 7.428], [9.44, 5.187, 6.355], [0.447, 2.175, 8.021], [0.943, 2.064, 6.452], [4.836, 10.209, 7.049], [1.907, 3.193, 12.11], [9.477, 3.328, 11.428], [9.681, 2.158, 18.287], [0.887, 8.949, 17.552], [0.712, 6.143, 23.678], [0.707, 8.584, 23.739], [9.462, 2.196, 23.317], [2.458, 6.192, 21.719], [4.208, 6.142, 23.676], [2.459, 0.944, 21.735], [2.458, 7.438, 23.308], [0.673, 2.303, 16.818], [7.971, 10.054, 16.131], [9.458, 8.917, 21.926], [6.887, 1.784, 17.695], [5.961, 2.196, 23.317], [4.336, 10.241, 20.088], [6.078, 0.968, 19.508], [4.164, 5.069, 20.14], [2.367, 6.196, 19.672], [5.956, 6.196, 21.718], [4.054, 5.092, 16.2], [0.711, 4.779, 22.201], [2.459, 3.662, 21.92], [7.71, 8.585, 23.741], [0.71, 3.341, 23.736], [7.646, 10.1, 19.952], [9.459, 7.44, 23.31], [7.713, 2.166, 20.003], [4.077, 7.504, 19.346], [9.558, 9.592, 18.35], [7.267, 6.84, 15.018], [2.014, 2.34, 18.429], [9.46, 6.203, 19.377], [4.209, 10.031, 22.217], [7.589, 7.426, 19.585], [9.462, 6.192, 21.722], [3.7, 3.373, 17.668], [7.71, 10.032, 22.22], [5.961, 3.667, 21.922], [7.711, 0.899, 23.694], [2.46, 2.194, 23.317], [0.709, 10.031, 22.218], [9.463, 3.662, 21.918], [7.713, 4.779, 22.199], [0.713, 0.897, 23.694], [4.207, 8.583, 23.738], [9.36, 0.75, 19.63], [4.211, 0.897, 23.693], [4.404, 2.122, 19.134], [5.905, 4.63, 18.175], [4.875, 2.454, 16.14], [0.787, 7.435, 18.935], [5.96, 8.921, 21.93], [7.713, 3.341, 23.732], [5.96, 0.948, 21.735], [5.959, 7.439, 23.308], [8.906, 4.752, 14.232], [7.746, 8.715, 18.041], [5.866, 7.29, 17.514], [4.209, 4.778, 22.2], [2.458, 8.917, 21.926], [7.677, 4.946, 20.029], [9.46, 0.943, 21.736], [0.671, 5.184, 20.174], [7.708, 6.144, 23.672], [5.925, 9.975, 17.9], [2.674, 0.859, 19.626], [9.46, 4.723, 18.165], [0.567, 0.369, 16.473], [4.209, 3.34, 23.733], [7.917, 3.499, 18.464], [4.236, 8.76, 17.799], [5.853, 6.183, 19.58], [9.995, 10.446, 13.673], [10.47, 8.443, 15.832], [0.773, 5.676, 15.809], [7.354, 2.316, 14.513], [7.59, 4.153, 16.341], [6.283, 0.806, 15.998], [5.482, 5.262, 14.265], [9.583, 6.498, 15.346], [9.678, 10.096, 15.411], [2.382, 5.972, 16.498], [6.6, 1.786, 12.57], [4.027, 3.558, 14.526], [4.7, 9.787, 15.608], [2.679, 7.756, 16.858], [6.095, 5.6, 16.346], [10.209, 7.05, 13.487], [4.793, 2.288, 13.252], [0.776, 0.103, 20.073], [2.617, 9.983, 18.103], [2.59, 4.083, 13.23], [10.441, 6.259, 11.802], [2.418, 3.057, 15.989], [9.713, 2.664, 15.561]]}, "structure_after_r2SCAN": {"cell_angstrom": [10.5, 10.5, 29.0], "elements": "O Si O Si O O Si Si O Si O Si O O O O Si O O O O Si Si O O O Si O O O O O Si O O O O Si O O O O Si O O Si Si Si O O O Si O O Si O O O O O O Si Si O O O O O Si Si Si Si O Hf O O Hf O O O Hf Hf O O O Hf O Hf O Hf O O Hf O O O O Hf O O O O O Hf Hf O O Hf Hf O O Hf Hf O Hf O O Hf O O O O O O O O Hf O Hf O Hf O O O O O O Hf O O O Hf Hf Hf O O O O O Zr O Zr Ga Ga Zr Zr O O Zr O O O O O Zr O O", "tags": "00111000011111000101011110011001010101110110101111110011011000000000001111222222211212111121222212111111212122222222212111122221112212121111211111111111111111111111111", "positions_angstrom": [[10.264, 2.8, 5.536], [2.263, 7.018, 7.081], [6.965, 6.311, 12.261], [5.024, 9.421, 13.935], [6.768, 3.585, 11.789], [3.798, 2.827, 8.326], [10.419, 5.594, 7.576], [8.931, 3.667, 6.045], [3.517, 6.931, 6.078], [8.594, 3.316, 14.924], [5.33, 1.814, 10.042], [3.742, 2.053, 9.821], [2.61, 4.827, 17.944], [3.191, 0.54, 10.351], [2.628, 7.058, 8.661], [5.298, 7.05, 7.902], [6.586, 6.3, 8.494], [5.354, 7.849, 13.645], [7.691, 7.498, 8.559], [9.054, 7.116, 10.756], [1.378, 5.684, 6.898], [10.558, 0.925, 12.54], [3.878, 9.817, 11.25], [9.242, 2.531, 10.043], [0.214, 0.31, 11.046], [4.754, 1.205, 6.384], [3.985, 2.627, 6.721], [7.424, 0.75, 10.743], [1.44, 1.773, 12.722], [5.816, 10.239, 8.355], [1.142, 0.468, 6.166], [5.441, 9.814, 10.888], [9.658, 3.0, 8.606], [3.818, 9.854, 12.891], [2.437, 2.69, 6.173], [0.891, 8.305, 10.513], [10.167, 6.987, 8.353], [7.179, 5.044, 11.306], [1.904, 6.132, 11.063], [6.288, -0.055, 13.733], [7.506, 3.908, 5.259], [3.409, 8.365, 10.772], [6.134, 0.369, 9.869], [3.308, 9.922, 7.476], [0.548, 3.92, 11.633], [5.055, 7.336, 6.314], [0.236, 9.691, 9.922], [9.061, 7.728, 9.297], [6.527, 5.529, 9.915], [9.334, 2.089, 12.477], [9.257, 9.321, 9.4], [6.334, 6.561, 13.694], [1.452, 8.335, 6.573], [1.031, 9.946, 8.573], [2.266, 7.419, 10.2], [2.887, 3.045, 10.758], [5.306, 8.948, 6.091], [8.964, 6.921, 17.213], [8.836, 4.753, 11.311], [5.923, 6.235, 5.449], [10.247, 4.506, 8.758], [1.723, 9.815, 7.151], [6.281, 4.722, 6.02], [6.855, 5.044, 7.509], [4.933, 3.802, 6.092], [8.547, 2.899, 7.428], [9.44, 5.187, 6.355], [0.447, 2.175, 8.021], [0.943, 2.064, 6.452], [4.836, 10.209, 7.049], [1.982, 3.185, 12.1], [9.544, 3.294, 11.423], [9.873, 1.963, 18.159], [1.083, 8.783, 17.439], [0.916, 5.929, 23.517], [0.911, 8.37, 23.579], [9.665, 1.982, 23.156], [2.662, 5.978, 21.558], [4.411, 5.928, 23.516], [2.663, 0.73, 21.574], [2.662, 7.224, 23.148], [0.847, 2.162, 16.701], [8.136, 9.903, 15.999], [9.662, 8.703, 21.766], [7.069, 1.619, 17.568], [6.164, 1.982, 23.156], [4.533, 10.036, 19.924], [6.271, 0.783, 19.377], [4.348, 4.844, 19.959], [2.553, 6.017, 19.518], [6.159, 5.982, 21.558], [4.242, 4.927, 16.124], [0.915, 4.565, 22.04], [2.662, 3.448, 21.759], [7.913, 8.371, 23.581], [0.913, 3.127, 23.575], [7.837, 9.898, 19.795], [9.662, 7.226, 23.149], [7.915, 1.966, 19.868], [4.27, 7.302, 19.216], [9.731, 9.401, 18.195], [7.398, 6.721, 14.925], [2.208, 2.156, 18.299], [9.666, 5.989, 19.229], [4.413, 9.817, 22.057], [7.783, 7.229, 19.461], [9.665, 5.978, 21.562], [3.888, 3.213, 17.586], [7.914, 9.818, 22.059], [6.164, 3.453, 21.761], [7.914, 0.685, 23.534], [2.663, 1.98, 23.157], [0.913, 9.817, 22.057], [9.666, 3.448, 21.757], [7.916, 4.565, 22.038], [0.916, 0.683, 23.533], [4.411, 8.369, 23.577], [9.558, 0.543, 19.479], [4.414, 0.683, 23.532], [4.6, 1.923, 19.007], [6.113, 4.445, 18.045], [5.041, 2.3, 16.034], [0.968, 7.251, 18.8], [6.164, 8.707, 21.769], [7.916, 3.127, 23.571], [6.163, 0.734, 21.574], [6.162, 7.225, 23.148], [9.066, 4.597, 14.078], [7.912, 8.525, 17.934], [6.061, 7.107, 17.403], [4.412, 4.564, 22.04], [2.662, 8.703, 21.766], [7.895, 4.745, 19.872], [9.664, 0.729, 21.576], [0.873, 4.986, 20.019], [7.911, 5.93, 23.512], [6.117, 9.796, 17.77], [2.872, 0.669, 19.476], [9.687, 4.515, 18.002], [0.767, 0.225, 16.367], [4.412, 3.126, 23.573], [8.129, 3.307, 18.332], [4.42, 8.58, 17.676], [6.037, 5.99, 19.432], [10.15, 10.361, 13.611], [10.642, 8.287, 15.737], [0.942, 5.517, 15.654], [7.491, 2.181, 14.409], [7.797, 4.004, 16.209], [6.442, 0.63, 15.913], [5.602, 5.163, 14.167], [9.737, 6.343, 15.278], [9.86, 9.945, 15.338], [2.548, 5.789, 16.354], [6.684, 1.688, 12.506], [4.15, 3.431, 14.454], [4.815, 9.628, 15.555], [2.859, 7.566, 16.74], [6.288, 5.427, 16.225], [10.25, 7.008, 13.43], [4.871, 2.187, 13.121], [0.977, -0.118, 19.895], [2.816, 9.806, 17.955], [2.691, 4.052, 13.218], [10.489, 6.221, 11.759], [2.587, 2.923, 15.872], [9.887, 2.502, 15.423]]}, "run_times": ["melt and quench of 2 cells with the learned potential PET-MAD, 64 runs (167 atoms): 3,161 to 8,061 s each on 4 vCPUs (AMD EPYC).", "r²SCAN relaxation, 128 runs (167 atoms): 102 to 1,540 s each on 16 vCPUs (AMD EPYC, Intel Xeon).", "HSE06 single point, 4 runs (167 atoms): 429 to 644 s each on 16 vCPUs (AMD EPYC)."]}